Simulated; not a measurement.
{"series": "Ions by the loss of NHMe from InMeₙ(NHMe), in the gas", "what_changes": "the number of Me ligands, n", "about": "These values are gathered from the members' own records, and the series may have further members that aren't given here. A pair of members is compared in the methods that have both. The methods disagree on it if two put it in opposite orders, each by more than any stated margin, and it's otherwise too close to tell if one is within that margin. Signs are counted likewise. A percentage is null where the mean size is within the margin. Agreement between methods doesn't show that they're right.", "quantities": [{"quantity": "the threshold at 0 K of dissociative attachment, with the electron on what is lost, in eV", "methods_and_checks": ["A threshold is the least energy that an electron has to bring for the parts at rest, with no barrier or resonance calculated, and a negative one means that the step gives out energy. Single points in PySCF, in a triple-zeta basis with diffuse functions (quadruple zeta for CCSD(T)), on ωB97X-D3(BJ) structures, with a shared spin–orbit shift and, unless the value is vertical, zero-point energy. A member may never have been made. Each ion has the lowest form that any start reached. Other isomers weren't searched for, and may lie lower. Thresholds of attachment aren't checked against measurements."], "members": [{"member": "e⁻ + In(NHMe) → In + NHMe⁻", "ωB97M-V": 2.28, "PBE0-D3(BJ)": 2.31, "r²SCAN-D4": 2.3, "B2GP-PLYP-D3(BJ)": 2.39, "CCSD(T)": 2.3}, {"member": "e⁻ + InMe(NHMe) → InMe + NHMe⁻", "ωB97M-V": 0.91, "PBE0-D3(BJ)": 1.01, "r²SCAN-D4": 1.07, "B2GP-PLYP-D3(BJ)": 0.94, "CCSD(T)": 0.87}, {"member": "e⁻ + InMe2(NHMe) → InMe2 + NHMe⁻", "ωB97M-V": 2.56, "PBE0-D3(BJ)": 2.52, "r²SCAN-D4": 2.43, "B2GP-PLYP-D3(BJ)": 2.58, "CCSD(T)": 2.58}], "agreement": {"margin": 0.05, "all methods": {"on_each_member's_sign": {"agree": 3, "disagree": 0}, "on_each_pair's_order": {"agree": 3, "disagree": 0}}, "PBE0-D3(BJ) against ωB97M-V": {"on_each_member's_sign": {"agree": 3, "disagree": 0}, "on_each_pair's_order": {"agree": 3, "disagree": 0}, "mean_difference": 0.03, "mean_absolute_difference_as_percent_of_the_mean_size": 3.0, "mean_absolute_difference_in_changes_between_members_as_percent_of_their_mean_size": 8.5}, "r²SCAN-D4 against ωB97M-V": {"on_each_member's_sign": {"agree": 3, "disagree": 0}, "on_each_pair's_order": {"agree": 3, "disagree": 0}, "mean_difference": 0.0167, "mean_absolute_difference_as_percent_of_the_mean_size": 5.4, "mean_absolute_difference_in_changes_between_members_as_percent_of_their_mean_size": 17.6}, "B2GP-PLYP-D3(BJ) against ωB97M-V": {"on_each_member's_sign": {"agree": 3, "disagree": 0}, "on_each_pair's_order": {"agree": 3, "disagree": 0}, "mean_difference": 0.0533, "mean_absolute_difference_as_percent_of_the_mean_size": 2.8, "mean_absolute_difference_in_changes_between_members_as_percent_of_their_mean_size": 5.5}, "CCSD(T) against ωB97M-V": {"on_each_member's_sign": {"agree": 3, "disagree": 0}, "on_each_pair's_order": {"agree": 3, "disagree": 0}, "mean_difference": 0.0, "mean_absolute_difference_as_percent_of_the_mean_size": 1.4, "mean_absolute_difference_in_changes_between_members_as_percent_of_their_mean_size": 3.6}}}, {"quantity": "the threshold at 0 K of dissociative ionisation, in eV", "methods_and_checks": ["A threshold is the least energy that an electron has to bring for the parts at rest, with no barrier or resonance calculated, and a negative one means that the step gives out energy. Single points in PySCF, in a triple-zeta basis with diffuse functions (quadruple zeta for CCSD(T)), on ωB97X-D3(BJ) structures, with a shared spin–orbit shift and, unless the value is vertical, zero-point energy. A member may never have been made. Each ion has the lowest form that any start reached. Other isomers weren't searched for, and may lie lower. The check that follows covers only the members that are marked as within it. On 16 measured thresholds of dissociative ionisation (of halomethanes, three hydrides and three carbonyls), ωB97M-V is off by a mean of 0.25 eV (2.1%), which passes the limit of 3% that was set beforehand, as do its trends."], "members": [{"member": "e⁻ + In(NHMe) → In⁺ + NHMe + 2 e⁻", "ωB97M-V": 8.43, "PBE0-D3(BJ)": 8.41, "r²SCAN-D4": 8.47, "B2GP-PLYP-D3(BJ)": 8.48, "CCSD(T)": 8.49}, {"member": "e⁻ + InMe(NHMe) → InMe⁺ + NHMe + 2 e⁻", "ωB97M-V": 8.71, "PBE0-D3(BJ)": 8.57, "r²SCAN-D4": 8.58, "B2GP-PLYP-D3(BJ)": 8.62, "CCSD(T)": 8.73}, {"member": "e⁻ + InMe2(NHMe) → InMe2⁺ + NHMe + 2 e⁻", "ωB97M-V": 8.76, "PBE0-D3(BJ)": 8.6, "r²SCAN-D4": 8.58, "B2GP-PLYP-D3(BJ)": 8.73, "CCSD(T)": 8.87}], "agreement": {"margin": 0.05, "all methods": {"on_each_member's_sign": {"agree": 3, "disagree": 0}, "on_each_pair's_order": {"agree": 2, "disagree": 0, "too_close_to_tell": 1}}, "PBE0-D3(BJ) against ωB97M-V": {"on_each_member's_sign": {"agree": 3, "disagree": 0}, "on_each_pair's_order": {"agree": 2, "disagree": 0, "too_close_to_tell": 1}, "mean_difference": -0.107, "mean_absolute_difference_as_percent_of_the_mean_size": 1.2, "mean_absolute_difference_in_changes_between_members_as_percent_of_their_mean_size": 42.4}, "r²SCAN-D4 against ωB97M-V": {"on_each_member's_sign": {"agree": 3, "disagree": 0}, "on_each_pair's_order": {"agree": 2, "disagree": 0, "too_close_to_tell": 1}, "mean_difference": -0.09, "mean_absolute_difference_as_percent_of_the_mean_size": 1.4, "mean_absolute_difference_in_changes_between_members_as_percent_of_their_mean_size": 66.7}, "B2GP-PLYP-D3(BJ) against ωB97M-V": {"on_each_member's_sign": {"agree": 3, "disagree": 0}, "on_each_pair's_order": {"agree": 2, "disagree": 0, "too_close_to_tell": 1}, "mean_difference": -0.0233, "mean_absolute_difference_as_percent_of_the_mean_size": 0.7, "mean_absolute_difference_in_changes_between_members_as_percent_of_their_mean_size": 42.4}, "CCSD(T) against ωB97M-V": {"on_each_member's_sign": {"agree": 3, "disagree": 0}, "on_each_pair's_order": {"agree": 2, "disagree": 0, "too_close_to_tell": 1}, "mean_difference": 0.0633, "mean_absolute_difference_as_percent_of_the_mean_size": 0.7, "mean_absolute_difference_in_changes_between_members_as_percent_of_their_mean_size": 27.3}}}, {"quantity": "the threshold at 0 K of dissociative attachment, with the electron on what remains, in eV", "methods_and_checks": ["A threshold is the least energy that an electron has to bring for the parts at rest, with no barrier or resonance calculated, and a negative one means that the step gives out energy. Single points in PySCF, in a triple-zeta basis with diffuse functions (quadruple zeta for CCSD(T)), on ωB97X-D3(BJ) structures, with a shared spin–orbit shift and, unless the value is vertical, zero-point energy. A member may never have been made. Each ion has the lowest form that any start reached. Other isomers weren't searched for, and may lie lower. Thresholds of attachment aren't checked against measurements."], "members": [{"member": "e⁻ + In(NHMe) → In⁻ + NHMe", "note": "One determinant may give only part of the spin–orbit lowering of the free In⁻, so thresholds that produce it may be too high.", "ωB97M-V": 2.43, "PBE0-D3(BJ)": 2.21, "r²SCAN-D4": 2.1, "B2GP-PLYP-D3(BJ)": 2.52, "CCSD(T)": 2.43}, {"member": "e⁻ + InMe(NHMe) → InMe⁻ + NHMe", "ωB97M-V": 1.2, "PBE0-D3(BJ)": 1.06, "r²SCAN-D4": 1.02, "B2GP-PLYP-D3(BJ)": 1.19, "CCSD(T)": 1.16}, {"member": "e⁻ + InMe2(NHMe) → InMe2⁻ + NHMe", "ωB97M-V": 1.72, "PBE0-D3(BJ)": 1.63, "r²SCAN-D4": 1.51, "B2GP-PLYP-D3(BJ)": 1.71, "CCSD(T)": 1.7}], "agreement": {"margin": 0.05, "all methods": {"on_each_member's_sign": {"agree": 3, "disagree": 0}, "on_each_pair's_order": {"agree": 3, "disagree": 0}}, "PBE0-D3(BJ) against ωB97M-V": {"on_each_member's_sign": {"agree": 3, "disagree": 0}, "on_each_pair's_order": {"agree": 3, "disagree": 0}, "mean_difference": -0.15, "mean_absolute_difference_as_percent_of_the_mean_size": 8.4, "mean_absolute_difference_in_changes_between_members_as_percent_of_their_mean_size": 10.6}, "r²SCAN-D4 against ωB97M-V": {"on_each_member's_sign": {"agree": 3, "disagree": 0}, "on_each_pair's_order": {"agree": 3, "disagree": 0}, "mean_difference": -0.24, "mean_absolute_difference_as_percent_of_the_mean_size": 13.5, "mean_absolute_difference_in_changes_between_members_as_percent_of_their_mean_size": 12.2}, "B2GP-PLYP-D3(BJ) against ωB97M-V": {"on_each_member's_sign": {"agree": 3, "disagree": 0}, "on_each_pair's_order": {"agree": 3, "disagree": 0}, "mean_difference": 0.0233, "mean_absolute_difference_as_percent_of_the_mean_size": 2.1, "mean_absolute_difference_in_changes_between_members_as_percent_of_their_mean_size": 8.1}, "CCSD(T) against ωB97M-V": {"on_each_member's_sign": {"agree": 3, "disagree": 0}, "on_each_pair's_order": {"agree": 3, "disagree": 0}, "mean_difference": -0.02, "mean_absolute_difference_as_percent_of_the_mean_size": 1.1, "mean_absolute_difference_in_changes_between_members_as_percent_of_their_mean_size": 3.3}}}]}